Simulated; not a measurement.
{"formula": "C28H28Br2Cd2N4O10", "space_group": "P-1", "property": "refractive index and optical absorption", "method": {"name": "r²SCAN+rVV10 by independent particles, moved to HSE06's gap, without excitons, local fields, phonons or spin–orbit coupling", "program": "dft", "known_error": "In our tests on 54 crystals with direct gaps over 1.2 eV, it missed the refractive index measured below the gap by 3% on average, while Abbe numbers were about a quarter too high, and absorption near the edge was often only half the measured."}, "notes": ["Local fields would lower the index and the absorption most for light polarised perpendicular to its layers. In our tests on four layered semiconductors, that index less the one within the layers was 0.2 to 0.6 too high, so a large birefringence may be half the real one, and a small one many times too small or of the wrong sign.", "The onsets share the error of HSE06's gap. In our tests on 150 semiconductors to which it gave 1 to 4 eV, HSE06 missed the measured gap by 0.3 eV on average, and was up to about 1 eV too narrow in ionic ones.", "Coordinates of k are in the reciprocal axes of the conventional cell.", "The remaining notes are on the crystal's structure and ground state.", "The gap in r²SCAN+rVV10 is typically 20 to 30% too narrow, by our tests."], "caution": "Some of these results are doubtful; see the notes after them.", "structure": {"cell": {"a": 8.27, "b": 10.043, "c": 11.016, "alpha": 72.86, "beta": 75.38, "gamma": 65.91}, "sites": [["N", "2i", 0.028, 0.4171, 0.2486], ["N", "2i", 0.1865, 0.461, 0.059], ["H", "2i", 0.0573, 0.2912, 0.759], ["H", "2i", 0.0428, 0.2008, 0.2438], ["H", "2i", 0.0797, 0.7414, 0.092], ["H", "2i", 0.1742, 0.6534, 0.2354], ["H", "2i", 0.1617, 0.0698, 0.5445], ["H", "2i", 0.244, 0.2559, 0.0043], ["H", "2i", 0.2183, 0.6522, 0.9349], ["H", "2i", 0.2575, 0.5059, 0.8618], ["H", "2i", 0.5018, 0.3934, 0.641], ["H", "2i", 0.4483, 0.5566, 0.6387], ["H", "2i", 0.4588, 0.4763, 0.147], ["H", "2i", 0.4632, 0.6441, 0.0413], ["H", "2i", 0.4648, 0.756, 0.7321], ["H", "2i", 0.4938, 0.8381, 0.2482], ["Cd", "2i", 0.1474, 0.5723, 0.5562], ["C", "2i", 0.0718, 0.6626, 0.1837], ["C", "2i", 0.0807, 0.2959, 0.1941], ["C", "2i", 0.0941, 0.5157, 0.165], ["C", "2i", 0.1792, 0.3218, 0.0765], ["C", "2i", 0.2675, 0.3088, 0.4639], ["C", "2i", 0.2472, 0.8192, 0.462], ["C", "2i", 0.2655, 0.0614, 0.4615], ["C", "2i", 0.2797, 0.5315, 0.944], ["C", "2i", 0.3239, 0.9396, 0.4048], ["C", "2i", 0.3392, 0.172, 0.4108], ["C", "2i", 0.4534, 0.93, 0.295], ["C", "2i", 0.4753, 0.1595, 0.3051], ["C", "2i", 0.4723, 0.96, 0.7522], ["C", "2i", 0.4791, 0.4776, 0.9473], ["O", "2i", 0.1174, 0.3385, 0.5374], ["O", "2i", 0.1558, 0.8147, 0.5713], ["O", "2i", 0.2809, 0.7226, 0.3963], ["O", "2i", 0.3547, 0.3942, 0.4334], ["O", "2i", 0.396, 0.4795, 0.6626], ["Br", "2i", 0.2987, 0.9695, 0.9041]], "relaxed_in": "r²SCAN+rVV10", "starting_structure": "a measured one from the Crystallography Open Database"}, "values": {"refractive_index_at_long_wavelengths": 1.71, "electronic_permittivity": 2.92, "refractive_index_at_589_nm": 1.75, "refractive_index_at_589_nm_by_polarisation": {"at 44° from a": 1.52, "at 4° from b": 1.83, "at 46° from c": 1.87}, "birefringence_at_long_wavelengths": 0.317, "birefringence_at_589_nm": 0.35, "abbe_number": 27, "onset_of_direct_absorption_at_1_per_μm_eV": 4.14, "onset_above_band_gap_eV": 0.22, "onset_of_direct_absorption_at_10_per_μm_eV": 4.67, "direct_absorption_at_589_nm_per_μm": 0, "efficiency_of_an_ideal_solar_cell_0.5_μm_thick_by_direct_absorption_percent": 0.0}, "ground_state": {"method": "r²SCAN+rVV10", "program": "dft", "energy_above_hull_meV_per_atom": 191, "magnetic_order": "none"}, "notes_on_the_results": {"notes": ["Every transition is moved up by 0.84 eV, which makes the least direct gap 3.93 eV, as in HSE06. That is also its band gap, to within 0.02 eV.", "The transition across r²SCAN+rVV10's least direct gap, at the zone-boundary point k = (0.5, 0.5, 0), is forbidden or nearly so: its Kane energy 2|p|²/m is under 0.01 eV. The first transition at that point whose mean Kane energy is 1 eV or more lies 1.42 eV higher.", "Some polarisation reaches 1 per μm at 3.96 eV, but from 4.19 to 4.35 eV none does, and only at 4.68 eV do they all. The first polarisation lies at 35° from c and the last at 41° from a, 60° apart. In between, the strongest absorption falls back to 0.27 per μm, at 4.32 eV.", "Up to 11 eV, the mean ε₂, smoothed by 0.1 eV, has 7 peaks, of which the lowest in energy and the most prominent are 1.5 at 4.8 eV, 2.7 at 5.4 eV, 2.6 at 6.0 eV and 2.0 at 7.1 eV.", "A weaker band lies below the main absorption, and the onset at 1 per μm may be either's.", "The remaining notes are on the crystal's structure and ground state.", "Its volume ends 6% smaller than in the measured structure from which it began. The calculation leaves out thermal and zero-point expansion."]}, "run_times": {"this_property": ["HSE06 single point with band energies (74 atoms, 8 k-points, bands at 4 k-points): 44 s on 32 vCPUs (AMD EPYC).", "r²SCAN+rVV10 single point with independent-particle optics (74 atoms, 24 k-points, 323 bands, k·p interpolation between the k-points): 66 s on 16 vCPUs (AMD EPYC).", "r²SCAN+rVV10 single point with independent-particle optics (74 atoms, 24 k-points, 1 k-point for the optics, 106 empty bands): 67 s on 16 vCPUs (AMD EPYC).", "Together these used 59 vCPU-minutes."]}}